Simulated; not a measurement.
{"formula": "C12H18", "space_group": "P-1", "property": "dielectric response", "method": {"name": "r²SCAN perturbation theory for the field, and r²SCAN+rVV10 finite displacements for the vibrations, at 0 K", "program": "dft"}, "notes": ["Harmonic stretches of bonds to H lie several per cent above the real ones.", "Any group that turns in the real crystal, and would add to the static permittivity, is held here in one orientation.", "The indices and the reflectance, at normal incidence, hold well below the gap and above the vibrations, and the polarisability is by Clausius and Mossotti's relation. A single permittivity is a mean over directions, and the single index and the reflectance follow from the mean electronic permittivity. The principal indices are listed lowest first, and the birefringence is their spread.", "Tensors have x along a and y in the plane of a and b, and a Born tensor is that of the atom at its site's listed position, with a row for each direction of the field. An element's sites are numbered in the structure's order.", "The listed frequencies are harmonic, at Γ and transverse, with each degenerate set given once. Stability away from Γ wasn't calculated.", "The remaining notes are on the crystal's structure and ground state.", "In a crystal of molecules, the gap in r²SCAN+rVV10 was typically 35 to 45% narrower than by G₀W₀ in our tests."], "values": {"static_permittivity": 2.92, "electronic_permittivity": 2.83, "ionic_permittivity": 0.09, "refractive_index": 1.68, "principal_refractive_indices": [1.524, 1.738, 1.778], "birefringence": 0.253, "reflectance_below_the_gap": 0.065, "electronic_polarisability_Å3_per_formula_unit": 20.6, "static_permittivity_tensor": [[2.88, -0.36, 0.03], [-0.36, 2.83, 0.04], [0.03, 0.04, 3.06]], "electronic_permittivity_tensor": [[2.78, -0.41, 0.04], [-0.41, 2.71, 0.05], [0.04, 0.05, 3.01]], "born_charges_e": [{"site": "C1", "mean": 0.01, "tensor": [[-0.19, 0.01, 0.01], [-0.02, -0.11, 0.14], [0.02, 0.11, 0.32]]}, {"site": "C2", "mean": -0.01, "tensor": [[0.13, -0.24, -0.16], [-0.24, 0.03, 0.13], [-0.13, 0.09, -0.18]]}, {"site": "C3", "mean": 0.02, "tensor": [[0.1, 0.06, -0.02], [0.06, 0.06, -0.06], [0, -0.01, -0.09]]}, {"site": "C4", "mean": -0.01, "tensor": [[0.04, -0.14, 0.19], [-0.16, -0.05, -0.22], [0.18, -0.16, -0.04]]}, {"site": "C5", "mean": -0.02, "tensor": [[-0.03, 0.13, -0.02], [0.08, -0.08, -0.02], [-0.03, -0.08, 0.06]]}, {"site": "C6", "mean": 0.02, "tensor": [[-0.04, 0.05, -0.04], [0.12, 0.04, 0.02], [-0.15, 0.02, 0.05]]}, {"site": "H1", "mean": -0.03, "tensor": [[-0.01, -0.11, 0.1], [-0.09, 0.04, 0.01], [0.17, 0.09, -0.13]]}, {"site": "H2", "mean": 0.0, "tensor": [[0.1, 0.05, 0.01], [0.05, -0.13, -0.01], [0, -0.11, 0.05]]}, {"site": "H3", "mean": 0.01, "tensor": [[0.02, 0.05, 0.06], [0.03, -0.09, -0.06], [0.03, -0.06, 0.08]]}, {"site": "H4", "mean": 0.01, "tensor": [[0.06, 0.01, 0.12], [0.05, 0.05, 0.04], [0.09, 0.11, -0.09]]}, {"site": "H5", "mean": 0.01, "tensor": [[-0.12, 0.02, -0.04], [0.02, 0.12, -0.01], [-0.13, -0.01, 0.04]]}, {"site": "H6", "mean": -0.01, "tensor": [[0.03, 0.03, 0.05], [-0.01, 0.08, 0.09], [0.16, 0.06, -0.14]]}, {"site": "H7", "mean": 0.01, "tensor": [[0.09, 0.07, -0.03], [0.04, -0.1, -0.07], [-0.01, 0, 0.02]]}, {"site": "H8", "mean": 0.01, "tensor": [[-0.07, 0.02, -0.11], [0.08, 0.1, -0.05], [-0.04, -0.02, -0.02]]}, {"site": "H9", "mean": -0.01, "tensor": [[-0.1, -0.02, -0.12], [0.01, 0.03, 0.06], [-0.14, -0.02, 0.05]]}], "infrared_active_frequencies_cm-1": [130, 139, 160, 178, 211, 251, 348, 357, 455, 580, 586, 607, 816, 818, 996, 1006, 1046, 1055, 1077, 1081, 1270, 1338, 1381, 1390, 1397, 1427, 1432, 1453, 1461, 1485, 1490, 1500, 1505, 2988, 2999, 3005, 3076, 3082, 3087, 3110, 3117, 3123], "permittivity_that_each_adds": [0.0, 0.0, 0.0, 0.0, 0.01, 0.04, 0.0, 0.0, 0.0, 0.0, 0.0, 0.0, 0.0, 0.0, 0.0, 0.0, 0.0, 0.0, 0.0, 0.0, 0.0, 0.0, 0.0, 0.0, 0.0, 0.0, 0.0, 0.0, 0.0, 0.0, 0.0, 0.0, 0.0, 0.0, 0.0, 0.0, 0.0, 0.0, 0.0, 0.0, 0.0, 0.0], "other_optical_frequencies_cm-1": [74, 95, 132, 165, 183, 194, 227, 363, 377, 414, 424, 465, 466, 571, 592, 738, 984, 990, 1022, 1028, 1060, 1086, 1091, 1109, 1325, 1378, 1383, 1406, 1450, 1456, 1481, 1485, 1489, 1528, 1604, 1606, 2990, 2998, 3005, 3078, 3083, 3090, 3111, 3121, 3125], "highest_polar_longitudinal_frequency_cm-1": 3124}, "structure": {"cell": {"a": 5.17, "b": 5.977, "c": 7.946, "alpha": 104.52, "beta": 100.06, "gamma": 101.01}, "sites": [["C", "2i", 0.0669, 0.118, 0.1841], ["C", "2i", 0.1201, 0.8156, 0.9326], ["C", "2i", 0.1518, 0.2557, 0.3798], ["C", "2i", 0.1816, 0.9296, 0.117], ["C", "2i", 0.2626, 0.6276, 0.8615], ["C", "2i", 0.3672, 0.8451, 0.242], ["H", "2i", 0.02, 0.1857, 0.4587], ["H", "2i", 0.1474, 0.4418, 0.3992], ["H", "2i", 0.1644, 0.4509, 0.8672], ["H", "2i", 0.271, 0.6114, 0.723], ["H", "2i", 0.3574, 0.2532, 0.4391], ["H", "2i", 0.324, 0.882, 0.3743], ["H", "2i", 0.3441, 0.6532, 0.1922], ["H", "2i", 0.4712, 0.6727, 0.9389], ["H", "2i", 0.4185, 0.0701, 0.7418]], "relaxed_in": "r²SCAN+rVV10", "starting_structure": "a measured one from the Crystallography Open Database"}, "ground_state": {"method": "r²SCAN+rVV10", "program": "dft", "energy_above_hull_meV_per_atom": 66, "magnetic_order": "none"}, "notes_on_the_results": {"notes": ["Of the 0.09 that the ions add to the mean permittivity, 0.04 comes from the vibration at 251 cm⁻¹ (kinetic energy 67% C and 33% H) and 0.01 from that at 211 cm⁻¹ (54% C and 46% H). The polar vibrations' mean frequency, weighted by what each adds and taken over inverse squares, is 259 cm⁻¹.", "The lowest optical vibration's kinetic energy is 74% C and 26% H, and the highest one's 91% H.", "The structure's symmetry forbids piezoelectricity.", "The remaining notes are on the crystal's structure and ground state.", "Its volume ends 7% smaller than in the measured structure from which it began. The calculation leaves out thermal and zero-point expansion."], "on_the_method": {"known_error": "In our tests against measurements, in r²SCAN, electronic permittivities of main-group and closed-shell compounds were typically 4% too high (65 crystals), and static ones under 20 were 4% off (85, mostly measured at room temperature), but no tested crystal was molecular or hydrogen-bonded."}}, "run_times": {"this_property": ["r²SCAN+rVV10 finite-difference Γ-point phonons with their ground state (30 atoms, 48 k-points): 2.4 min on 16 vCPUs (AMD EPYC).", "r²SCAN DFPT permittivity and Born charges with their ground state (30 atoms, 48 k-points, further k-points of its own for the field's response): 14 s on 16 vCPUs (Intel Xeon).", "Together these used 42 vCPU-minutes."]}}